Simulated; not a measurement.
{"property": "core-level binding energies and their shifts (XPS)", "surface": "bare GaAs(110)", "species": "F2 (fluorine), after a reaction on the surface. It is split into F (bonded to the surface's As) and F (bonded to the surface's Ga). Within the adsorbate 1 F–F bond opened.", "structure_from": "r²SCAN+rVV10 in our DFT code relaxed it, after a search with a learned potential. That search was for the whole adsorbate and met this product on the way, so other products may lie lower, and the barrier to it wasn't calculated. In that functional it lies at -6.23 eV from the clean slab and the free adsorbate.", "series": ["Core levels of the products of the adsorption of fluorinating gases on bare GaAs(110), changing the gas"], "slab": "The slab was cut from the bulk crystal, with 5 atomic layers and a bare, relaxed back. The lowest 2 are held. Here its cell has 30 Ga, 30 As and 2 F in all, on 1.35 nm², which makes 0.74 of the added species per nm².", "definition": "A binding energy is the energy that takes one electron out of that atom's core shell, with the other electrons relaxed and the nuclei held, as in the main line of an X-ray photoelectron spectrum (XPS). It counts from the clean face's vacuum level, with the substrate's own lines held where they are on the clean face, as spectra are aligned in practice. A measured spectrum counts from the sample's Fermi level, and so lies several eV lower, so it's the distances between the lines here, the substrate's included, that compare with one. A shift is this line less the other, so that a positive one is a higher binding energy. Its initial-state part is the change in the depth of the shell's Kohn–Sham level without a hole, and its final-state part is the rest, which is negative where the hole is better screened. Satellites, multiplets and vibrations are left out.", "method": "Plane-wave PAW DFT in VASP 6.6.1, in r²SCAN, HSE06 and PBEsol, all on that one structure, with a cutoff of 450 eV, real-space projectors, Gaussian smearing of 0.05 eV, a shifted 2×2 mesh, and the Coulomb kernel cut off across the vacuum. The PAW files are Ga_d, As_GW and F. Each energy is the difference of two self-consistent total energies, with and without the hole (ΔSCF). The hole is spherical and has no spin, and the rest of the core is frozen. The runs have no spin. The electron leaves the slab. Our own classical correction turns the thin slab, with a hole in every cell, into a thick solid with one hole. It treats the hole as a charge in a layered dielectric (after Komsa and Pasquarello, Phys. Rev. Lett. 110, 095505, 2013), whose permittivity is the slab's own answer to a field in r²SCAN. With a hole the bands' fillings are held, with few or no empty bands, so VASP's warnings of too few bands and of their order are expected. The energy is minimised until a step gains under 3 meV, or for at most 16 steps (twice, if those still gain over 30), in PBEsol from the ground state's orbitals, and then in each other functional from the last one's. That aims at the state which grows out of the ground state, though where the hole pulls an empty level down, electrons can drift into it. HSE06 took one point of that mesh, plus r²SCAN's change from there to the whole mesh. Charges are Bader's, from critic2, and count the hole's own. They're only a rough guide to a shift, since a hole makes its atom's basin swell, and the border between two atoms of one element moves easily. So a species' gain of Bader electrons overstates what the hole draws from the slab, most of all where its atom is bonded to the surface. A bond here is a distance within about 0.4 Å of the sum of two covalent radii.", "scale": "The calculation gives only differences, so each functional is made to match one measured line of each element, which no shift depends on: F 1s at 694.31 eV in HF gas (as given by Beach, 1985); Ga 2p3/2 at 1116.4 eV from the Fermi level in gallium (as given by the X-Ray Data Booklet), with HSE06 made to match r²SCAN on GaMe3 gas instead; As 3d5/2 at 41.7 eV from the Fermi level in arsenic (as given by the X-Ray Data Booklet), with HSE06 made to match r²SCAN on AsH3 gas instead. ", "known_errors": "Our lab check was on bare and ended faces of Si, Ge, diamond and SiC, small organic molecules on Si and Ge, and bare III–V faces. r²SCAN missed 31 measured shifts between two lines of one element in one sample by 0.12 eV on average, or 25% of their mean size (HSE06 by 0.12 eV and PBEsol by 0.14 eV), and by 0.6 at most, and had the right sign in 24 of the 25 of 0.2 eV or more. It missed 6 distances between lines of unlike elements by 0.17 eV on average, or 0.06% (HSE06 by 0.16 eV and PBEsol by 0.24 eV), and by 0.3 at most. In a change of those from one species or surface to another it missed by 0.23 eV, or 25% of the changes' mean size. That met our own marks. It had no case like this one, with such a species on this sort of substrate, so these values' errors may be larger. The scale of Ga and As is set in a metallic crystal, and carries over to other materials less well. On such scales r²SCAN's binding energies of gases were off from measurements by -0.1 to +0.1 eV for Sn, -1.2 to -0.3 eV for Ti, -1.1 to -0.3 eV for Cr, +0.3 to +0.4 eV for Fe and +0.2 to +0.9 eV for Co (at most 0.3%), and no other element was tested. A distance between such a line and another element's has that error too, and shifts between like compounds should be surer. On the molecules by which we chose the PAW files, r²SCAN's shifts differed on average from those of all-electron PySCF, whose whole core relaxes, by 0.03 eV for F (3%; 8 molecules; 0.01 eV in the final-state part alone), 0.04 eV for Ga (2%; 4 molecules; 0.29 eV in the final-state part alone) and 0.07 eV for As (3%; 3 molecules; 0.03 eV in the final-state part alone). In tests on a few insulators and semiconductors, a line moved by 0.03 eV on average and 0.16 at most with the holes twice as far apart, at the same coverage (21 holes, in PBEsol); by 0.03 eV on average and 0.10 at most with a thicker slab (9 holes, in PBEsol); by 0.01 eV on average and 0.08 at most with a finer k-mesh (15 holes, in PBEsol); by 0.03 eV on average and 0.13 at most with a cutoff of 600 eV and exact projectors (9 holes, in r²SCAN). Between our thin slabs of one compound, the distance of the substrate's own lines from each other varies by up to about 0.4 eV (0.7 in SrTiO₃). No shift of a surface species from a free molecule was checked against measurements, and such a one also has the error of the face's vacuum level. The lines are for this coverage, and include the field of the species in the other cells. In three PBEsol tests outside metals, a quarter of the coverage moved a line by 0.14 to 0.37 eV, or 14 to 27% of the species' change to the vacuum level. A line also depends on its structure: bonds 0.02 Å shorter moved one molecule's Hf 4f by 0.22 eV.", "substrate": {"about": "Its own lines are of a hole on one atom near the clean slab's middle, which is only 4 Å under its outermost atoms, moved by their initial-state shifts to the mean of that element's atoms there.", "binding_energy_eV": {"Ga 2p3/2": {"r²SCAN": 1121.82, "HSE06": 1121.84, "PBEsol": 1121.66}, "As 3d5/2": {"r²SCAN": 45.7, "HSE06": 45.74, "PBEsol": 45.76}}, "electronic_permittivity_in_the_slab's_middle_in_r²SCAN": 12.0, "change_of_the_vacuum_level_from_the_clean_face's_in_r²SCAN_eV": 0.44}, "lines": [{"line": "F 1s", "atom": "F1", "which_is": "F, bonded to As of the surface", "atoms_like_it_with_itself": 1, "bond_lengths_ang": {"surface As": [1.77]}, "height_over_the_clean_face's_outermost_heavy_atom_ang": 0.9, "binding_energy_eV": {"r²SCAN": 689.38, "HSE06": 689.3, "PBEsol": 689.31}, "shifts": [{"from": "free F2's F bonded to F", "eV": {"r²SCAN": -7.37, "HSE06": -7.43, "PBEsol": -7.53}, "initial-state_part_in_r²SCAN_eV": -3.32, "final-state_part_in_r²SCAN_eV": -4.05}], "in_r²SCAN": {"bader_charge_without_and_with_the_hole_e": [-0.66, 0.01], "species'_gain_of_bader_electrons_with_the_hole": 0.31, "correction_for_the_hole's_images_already_included_eV": 2.15}}, {"line": "F 1s", "atom": "F2", "which_is": "F, bonded to Ga of the surface", "atoms_like_it_with_itself": 1, "bond_lengths_ang": {"surface Ga": [1.77]}, "height_over_the_clean_face's_outermost_heavy_atom_ang": 1.1, "binding_energy_eV": {"r²SCAN": 688.15, "HSE06": 688.04, "PBEsol": 688.19}, "shifts": [{"from": "free F2's F bonded to F", "eV": {"r²SCAN": -8.6, "HSE06": -8.69, "PBEsol": -8.65}, "initial-state_part_in_r²SCAN_eV": -5.0, "final-state_part_in_r²SCAN_eV": -3.6}], "in_r²SCAN": {"bader_charge_without_and_with_the_hole_e": [-0.74, 0.0], "species'_gain_of_bader_electrons_with_the_hole": 0.25, "correction_for_the_hole's_images_already_included_eV": 2.24}}, {"line": "Ga 2p3/2", "atom": "Ga3", "which_is": "surface Ga bonded to 3 As, and to F of the species", "atoms_like_it_with_itself": 1, "bond_lengths_ang": {"As": [2.42, 2.45, 2.56], "species F": [1.77]}, "height_over_the_clean_face's_outermost_heavy_atom_ang": -0.2, "binding_energy_eV": {"r²SCAN": 1121.78, "HSE06": 1121.82, "PBEsol": 1121.61}, "shifts": [{"from": "the substrate's own line", "eV": {"r²SCAN": -0.04, "HSE06": -0.02, "PBEsol": -0.05}, "initial-state_part_in_r²SCAN_eV": -0.6, "final-state_part_in_r²SCAN_eV": 0.56}], "in_r²SCAN": {"bader_charge_without_and_with_the_hole_e": [1.07, 1.1], "correction_for_the_hole's_images_already_included_eV": 2.04}}, {"line": "As 3d5/2", "atom": "As4", "which_is": "surface As bonded to 3 Ga, and to F of the species", "atoms_like_it_with_itself": 1, "bond_lengths_ang": {"Ga": [2.45, 2.47, 2.56], "species F": [1.77]}, "height_over_the_clean_face's_outermost_heavy_atom_ang": -0.4, "binding_energy_eV": {"r²SCAN": 47.05, "HSE06": 47.14, "PBEsol": 46.96}, "shifts": [{"from": "the substrate's own line", "eV": {"r²SCAN": 1.36, "HSE06": 1.41, "PBEsol": 1.2}, "initial-state_part_in_r²SCAN_eV": 1.08, "final-state_part_in_r²SCAN_eV": 0.28}], "in_r²SCAN": {"bader_charge_without_and_with_the_hole_e": [0.14, 0.09], "correction_for_the_hole's_images_already_included_eV": 1.98}}], "agreement_of_the_functionals": {"shifts_whose_sign_they_agree_on": 3, "shifts_whose_sign_they_disagree_on": 0, "other_shifts_within_0.1_eV_of_zero_in_one_or_more": 1, "their_mean_span": "0.12 eV, or 3% of the shifts' mean size"}, "clean_face's_top_atoms'_binding_energies_in_r²SCAN_eV": ["As bonded to 3 Ga, 0.0 Å deep: 45.49", "Ga bonded to 3 As, 0.7 Å deep: 1122.11"], "structure": {"about": "In Å, with z along the outward normal. The atoms with lines are numbered, and the rest of the species and the slab's nearest atoms follow.", "cell_ang": [[11.98, 0.0, 0.0], [0.0, 11.295, 0.0], [0.0, 0.0, 20.0]], "atoms": ["F1 0.00 0.00 0.00", "F2 2.20 -3.55 0.22", "Ga3 2.39 -2.45 -1.15", "As4 0.17 -1.19 -1.31", "As 4.16 -0.83 -0.87", "As 2.12 -3.87 -3.14", "Ga -2.06 -2.15 -1.59", "Ga 0.14 0.36 -3.23"]}, "run_times": ["the ground state of a slab in VASP, in PBEsol and then r²SCAN, with its answer to a field (62 atoms): 755 s on 16 vCPUs (AMD EPYC).", "the ground state of a slab in VASP, in PBEsol and then r²SCAN and then HSE06 (62 atoms): 1,055 s on 16 vCPUs (AMD EPYC).", "a core hole of a slab in VASP, in PBEsol and then r²SCAN, 4 runs (62 atoms): 343 to 404 s each on 16 vCPUs (AMD EPYC).", "a core hole of a slab in VASP, in PBEsol and then r²SCAN and then HSE06, 4 runs (62 atoms): 611 to 764 s each on 16 vCPUs (AMD EPYC)."]}